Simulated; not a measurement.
{"formula": "V2PtC", "space_group": "R-3m", "property": "electric field gradients and quadrupole couplings", "method": {"name": "r²SCAN", "program": "dft", "known_error": "These runs use's own PAW data, which differ from the ground state's."}, "notes": ["The gradients are for atoms at rest. Vzz is the tensor's principal value of largest size. A coupling is the size of eQVzz/h, for the isotope's tabulated quadrupole moment Q (Stone, IAEA, INDC(NDS)-0833, 2021).", "Spin–orbit coupling is left out, which can move the gradients at and beside Pt. In our tests it moved some heavy elements' by next to nothing, and Bi's in Bi₂Se₃ by over half.", "We haven't compared a gradient at Pt with measurement, so the known error doesn't cover it."], "caution": "Some of these results are doubtful; see the notes after them.", "values": {"sites": {"V": {"Vzz_1e21_V_per_m2": 0.82, "asymmetry": 0.0, "isotope": "51V", "quadrupole_coupling_size_MHz": 1.03, "highest_NQR_line_MHz": 0.221}, "Pt": {"Vzz_1e21_V_per_m2": -1.41, "asymmetry": 0.0, "Vzz_axis": "along c"}, "C": {"Vzz_1e21_V_per_m2": 0.09, "asymmetry": 0.0}}}, "structure": {"cell": {"a": 2.874, "c": 19.692}, "sites": [["V", "6c", 0, 0, 0.2227], ["Pt", "3a", 0, 0, 0], ["C", "3b", 0, 0, 0.5]], "relaxed_in": "r²SCAN", "starting_structure": "a calculated one from the Alexandria database"}, "ground_state": {"method": "r²SCAN", "program": "dft", "energy_above_hull_meV_per_atom": 32, "magnetic_order": "none"}, "notes_on_the_results": {"notes": ["By Löwdin's projections in the DFT code, Pt's d orbitals hold 8.92 electrons, and dxy + dx²−y² − (dxz + dyz)/2 − dz² is +0.14, with z along the axis of Vzz. These counts move charge from anions to cations, so they compare only between sites with like neighbours, and to about 0.03 electron. A positive imbalance makes Vzz more positive, but uneven p orbitals, which aren't counted, often outweigh it.", "The gradient at Pt is what is left of large parts that cancel.", "At V and C, a coarser mesh of k-points may change the gradient by up to a quarter, or by 0.04 × 10²¹ V/m² where it is small."]}, "run_times": {"this_property": ["r²SCAN single point with electric field gradients (4 atoms, 25,600 k-points): 3.0 min on 4 vCPUs (Intel Xeon).", "r²SCAN single point with electric field gradients on a coarser k-mesh as a check (4 atoms, 10,584 k-points): 62 s on 4 vCPUs (Intel Xeon).", "r²SCAN single point (4 atoms, 5,488 k-points): 17 s on 4 vCPUs (AMD EPYC).", "Together these used 17 vCPU-minutes."]}}